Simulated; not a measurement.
{"formula": "Tl2SmHoS4", "space_group": "P2/m", "property": "band gap", "method": {"name": "HSE06, without phonons or spin–orbit coupling, but for the values that name the coupling", "program": "our DFT code", "known_error": "In our tests on six semiconductors with 4f electrons in the core, HSE06's gap was narrower than the measured one, mostly an edge of absorption, by 0.35 eV on average and by up to 0.6."}, "notes": ["Real 4f levels can lie within the gap, and absorb light below it.", "Coordinates of k are in the reciprocal axes of the conventional cell.", "The remaining notes are on the crystal's structure and ground state.", "Sm and Ho are calculated as trivalent, with their 4f electrons held in the core, so those moments and levels are left out. Their PAW files are pslibrary's, regenerated with an added f projector that was set by agreement with VASP.", "Sm's empty 4f level may really lie below the conduction band, and narrow the gap.", "The ground state's values with spin–orbit coupling are our DFT code's without it, plus the changes that VASP finds in r²SCAN, since our DFT code can't add it with our PAW files that hold 4f electrons in the core."], "caution": "The crystal's structure or ground state is in some doubt; see the notes after the results.", "values": {"band_gap_eV": 2.05, "gap_type": "indirect", "valence_top_at": "zone-boundary point k = (0, 0, 0.5)", "conduction_bottom_at": "zone-boundary point k = (0.5, 0.5, −0.5)", "least_direct_gap_eV": 2.29, "least_direct_gap_at": "zone-boundary point k = (0, 0, 0.5)", "band_gap_with_spin_orbit_eV": 1.93, "least_direct_gap_with_spin_orbit_eV": 2.27}, "structure": {"cell": {"a": 6.969, "b": 4.022, "c": 7.805, "beta": 107.3}, "sites": [["Tl", "1a", 0, 0, 0], ["Tl", "1e", 0.5, 0.5, 0], ["Sm", "1f", 0, 0.5, 0.5], ["Ho", "1g", 0.5, 0, 0.5], ["S", "2m", 0.2407, 0, 0.7031], ["S", "2n", 0.2728, 0.5, 0.2997]], "relaxed_in": "r²SCAN+rVV10", "starting_structure": "a calculated one from the Alexandria database"}, "ground_state": {"method": "r²SCAN+rVV10", "program": "our DFT code", "energy_above_hull_meV_per_atom": 3, "band_gap_eV": 1.71, "band_gap_with_spin_orbit_eV": 1.59, "magnetic_order_without_4f_moments": "none"}, "notes_on_the_results": {"notes": ["The gap with spin–orbit coupling is HSE06's, less the 0.12 eV that the coupling takes from the gap in VASP's r²SCAN on this structure. That is only an estimate, and may be too wide, since VASP's band edges weren't searched for. The least direct gap with it is estimated in the same way. The coupling can't be added in our DFT code, since our PAW files with 4f electrons in the core are only scalar-relativistic.", "The remaining notes are on the crystal's structure and ground state.", "The ground state's band edges weren't searched for again with spin–orbit coupling, so its gap with that may be too wide."]}, "run_times": {"this_property": ["Our DFT code, HSE06 single point with band energies (8 atoms, 50 k-points, bands at 6 k-points): 2.8 min on 16 vCPUs (Intel Xeon)."]}}